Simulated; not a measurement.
{"formula": "BaCa2(AsO4)2", "space_group": "R-3", "property": "refractive index and optical absorption", "method": {"name": "r²SCAN by independent particles, moved to HSE06's gap, without excitons, local fields, phonons or spin–orbit coupling", "program": "dft", "known_error": "In our tests on 54 crystals with direct gaps over 1.2 eV, it missed the refractive index measured below the gap by 3% on average, while Abbe numbers were about a quarter too high, and absorption near the edge was often only half the measured."}, "notes": ["The remaining notes are on the crystal's structure and ground state.", "The gap in r²SCAN is typically 20 to 30% too narrow, by our tests."], "structure": {"cell": {"a": 5.529, "c": 19.916}, "sites": [["Ba", "3a", 0, 0, 0], ["Ca", "6c", 0, 0, 0.2009], ["As", "6c", 0, 0, 0.4111], ["O", "6c", 0, 0, 0.3266], ["O", "18f", 0.0118, 0.4243, 0.227]], "relaxed_in": "r²SCAN", "starting_structure": "a calculated one, made by putting other elements into a structure from the Materials Project or the Crystallography Open Database and relaxing it with the learned potential PET-OMat"}, "values": {"refractive_index_at_long_wavelengths": 1.79, "electronic_permittivity": 3.2, "refractive_index_at_589_nm": 1.81, "birefringence_at_long_wavelengths": 0.002, "birefringence_at_589_nm": 0.002, "abbe_number": 54, "onset_of_direct_absorption_at_1_per_μm_eV": 6.13, "onset_above_band_gap_eV": 0.14, "onset_of_direct_absorption_at_10_per_μm_eV": 6.81, "direct_absorption_at_589_nm_per_μm": 0, "efficiency_of_an_ideal_solar_cell_0.5_μm_thick_by_direct_absorption_percent": 0.0}, "ground_state": {"method": "r²SCAN", "program": "dft", "energy_above_hull_meV_per_atom": 19, "magnetic_order": "none"}, "notes_on_the_results": {"notes": ["Every transition is moved up by 1.12 eV, which makes the least direct gap 6.09 eV, as in HSE06. The band gap in HSE06 is 5.99 eV, and without phonons nothing is absorbed between the two.", "The transition across r²SCAN's least direct gap, at Γ, is allowed: its Kane energy 2|p|²/m is 2.37 eV, as a mean over polarisations (0.00 across c and 7.1 along c). Another strong transition lies only 0.03 eV higher, and isn't counted.", "The polarisations' onsets lie close together: their spread, from where one reaches 1 per μm to where all do, is 0.06 eV.", "Up to 13 eV, the mean ε₂, smoothed, has peaks of 4.5 at 8.9 eV and 4.2 at 11.5 eV.", "The onsets share the error of HSE06's gap. In our tests on crystals other than halides to which it gave 4 to 6 eV, HSE06 missed 14 measured band gaps by 0.4 eV on average, nearly always too narrow, and 28 edges of absorption by as much, either way."]}, "run_times": {"this_property": ["HSE06 single point (13 atoms, 32 k-points): 9 s on 16 vCPUs (AMD EPYC).", "r²SCAN single point with independent-particle optics, 2 runs (13 atoms, 100 k-points): 17 s (1 k-point for the optics, 40 empty bands) and 5.2 min (54 empty bands) on 4 vCPUs (AMD EPYC).", "Together these used 24 vCPU-minutes."]}}